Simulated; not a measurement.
{"material": "amorphous SiO₂/largely crystalline HfO₂ with an oxide layer of 50% In and 50% Ti", "family": "dipole layers between amorphous silica and largely crystalline hafnia", "design": {"dopant": "In", "codopant": "Ti", "share": 50}, "added_cations_1e14_per_cm2": {"In": 3.63, "Ti": 3.63}, "method": "Learned potentials made this structure. NEP89 quenched the two films, and PET-MAD relaxed them, and then, with every mass set to 25 u, melted the middle of the stack at 5000 K, held it at 3200 K for 4.5 ps, cooled it to 1400 K in 9 ps and then to 100 K, and relaxed it. r²SCAN at 500 eV (PAW, Γ point, dipole correction) then relaxed it for up to 12 steps, towards 0.12 eV/Å. Atoms tagged 0 stayed where the potentials put them, and those tagged 2 moved as one body. The undoped stacks' and crystalline oxides' values were calculated beforehand in the DFT code, with the same PAW files. A threshold shift is the vacuum step of a blank, which is the same stack with a layer of HfO₂, less this stack's.", "check_against_measurements": "This method missed its check: for six elements, differences between mean shifts were 0.32 V off, where 0.25 was allowed and predicting no change gives 0.44. That supports a large change's direction, and not its size. The other quantities are unchecked. No measured shift was compared for In. Measured with Ti alone, in other stacks: about +0.25 V for 1 nm of its oxide (Maeng et al., Applied Physics Letters 96, 082905, 2010).", "limits": "There is no silicon channel, gate metal or fixed charge, and the layer was put at the interface by hand. The potentials have no explicit long-range electrostatics. PET-MAD's energies favour large dipoles more than r²SCAN's do, so it probably exaggerates differences between layers. The slab's free faces can set its gap. The melt's height is fixed by an assumed volume for each oxide, which the added thickness mostly repeats.", "note": "This is one small glass. Its step scatters from glass to glass by 0.6 to 1.2 V, depending on the layer, so only the mean of many is a prediction. A state's shares are as the DFT code divides it among the atoms, and another division would give other shares.", "zero_of_the_shifts": "The blank only adds HfO₂ to HfO₂, which should shift nothing, yet its vacuum step lies 0.26 ± 0.05 V from that of the stack with no layer, for an unknown cause. So the zero of these shifts is unsure by about that much, and those from the blank were mostly more negative than the measured ones. This layer's mean shift is negative from the blank and positive from the stack with no layer, so the calculation doesn't show which way it moves a threshold.", "threshold_shift_of_all_cells_V": {"mean": -0.048, "standard_error": 0.059, "cells": 126, "mean_from_the_stack_with_no_layer": 0.223}, "r2SCAN": {"vacuum_step_hafnia_less_silica_eV": -0.44, "slab_gap_eV": 2.78, "highest_filled_state_shares": {"O": 0.94, "Si": 0.0, "Hf": 0.05, "Ti": 0.01, "In": 0.01}, "lowest_empty_state_shares": {"O": 0.23, "Si": 0.01, "Hf": 0.02, "Ti": 0.73, "In": 0.01}, "threshold_shift_V": -1.25, "largest_force_left_eV_per_angstrom": 0.105, "dopants": {"In": {"effective_coordination_number": 4.86, "oxygen_bond_angstrom": 2.128, "share_of_its_oxygens_on_Si": 0.4, "share_of_its_oxygens_on_Hf": 0.65}, "Ti": {"effective_coordination_number": 4.47, "oxygen_bond_angstrom": 1.88, "share_of_its_oxygens_on_Si": 0.22, "share_of_its_oxygens_on_Hf": 0.67}}, "Si_O_Si_bridges": 42, "oxygens_on_one_Si": 12, "O_O_bonds": 0}, "structure_from_the_learned_potentials": {"cell_angstrom": [10.5, 10.5, 29.0], "elements": "O O O O O O O O O Si O O Si Si O Si Si Si O O O O O O O Si O O O O O Si O O O O O O O O O O Si Si Si O Si O O O Si O O O Si Si O O Si Si Si O Si O Si Si O O Si O Si Si O Hf O O O O O O O Hf Hf O O O Hf Hf O Hf O O O Hf Hf O Hf O O O Hf O O O O O O Hf O O O O Hf O O Hf O Hf Hf O O O O Hf O Hf O O O O O Hf O Hf Hf O Hf Hf O Hf O Hf O O Ti O O O O O Ti O O Ti O In In O In Ti O O In O O O", "tags": "1001000100101011101011011101100011011110001100100000001011101111101100002221211212211121211222111111121212112122211111221221121112222212212221221111111111111111111111", "positions_angstrom": [[0.823, 0.406, 10.016], [7.977, 2.748, 6.928], [0.426, 9.484, 7.51], [2.414, 8.898, 12.441], [2.584, 2.646, 5.8], [4.185, 0.449, 6.262], [9.515, 9.741, 5.324], [1.681, 5.846, 10.012], [2.039, 4.202, 7.827], [7.746, 1.691, 8.124], [6.86, 9.249, 20.034], [6.371, 1.012, 7.667], [2.278, 0.746, 9.472], [0.568, 9.525, 5.884], [5.109, 1.703, 14.873], [5.3, 5.037, 9.72], [1.496, 5.351, 11.574], [9.56, 9.828, 8.298], [5.648, 0.46, 10.271], [1.297, 8.131, 5.387], [8.417, 6.092, 10.239], [3.189, 9.924, 9.572], [8.597, 4.931, 5.687], [7.504, 8.087, 11.516], [7.537, 2.131, 9.687], [3.888, 1.473, 13.822], [0.085, 3.268, 6.299], [5.82, 6.123, 10.833], [2.226, 3.915, 11.563], [8.351, 9.051, 7.543], [9.152, 0.88, 8.128], [5.559, 10.349, 6.92], [4.173, 2.682, 12.744], [10.478, 5.192, 12.135], [2.138, 6.81, 7.562], [9.764, 9.014, 12.463], [9.406, 9.145, 9.802], [4.753, 3.73, 10.493], [2.234, 6.247, 12.725], [9.245, 4.48, 8.27], [2.243, 1.184, 7.953], [7.773, 6.522, 7.638], [7.309, 6.477, 11.374], [4.011, 9.072, 12.516], [9.147, 3.828, 6.762], [1.614, 5.299, 5.504], [3.535, 3.045, 11.303], [8.038, 7.598, 5.301], [1.598, 0.23, 5.551], [6.657, 4.666, 8.897], [1.607, 3.85, 6.308], [4.051, 5.562, 8.82], [10.165, 6.702, 6.667], [6.602, 9.758, 5.78], [6.889, 1.259, 10.888], [1.216, 6.734, 6.227], [3.593, 3.321, 16.382], [4.586, 0.724, 17.957], [4.765, 9.677, 9.73], [2.69, 1.112, 6.384], [1.774, 6.35, 14.299], [3.854, 5.769, 18.809], [8.688, 9.134, 11.241], [4.779, 8.751, 11.086], [4.385, 7.826, 15.243], [8.066, 5.465, 8.818], [3.03, 1.78, 10.465], [8.068, 0.167, 11.429], [8.619, 6.443, 6.265], [5.19, 9.317, 8.152], [2.451, 5.576, 8.575], [8.099, 9.102, 5.931], [5.518, 3.992, 21.882], [4.048, 7.492, 23.269], [2.753, 2.245, 23.644], [6.197, 4.618, 15.457], [5.195, 9.242, 23.695], [9.042, 5.76, 20.046], [1.356, 4.828, 14.764], [8.048, 3.993, 21.692], [1.411, 5.941, 20.021], [6.635, 5.742, 22.173], [1.384, 2.245, 22.169], [1.457, 2.058, 20.031], [6.998, 7.504, 17.927], [5.525, 3.773, 18.091], [1.385, 9.244, 22.167], [9.566, 8.702, 14.706], [10.446, 2.242, 23.696], [3.093, 0.544, 19.484], [4.094, 9.087, 19.339], [2.754, 9.247, 23.642], [2.752, 5.748, 23.643], [4.048, 0.492, 23.272], [4.637, 4.142, 19.855], [7.268, 0.099, 17.678], [0.057, 5.433, 18.7], [3.068, 6.765, 15.247], [9.996, 9.64, 16.425], [1.618, 9.235, 20.045], [7.983, 0.42, 19.582], [2.798, 7.494, 21.685], [9.82, 7.255, 18.12], [5.193, 5.741, 23.694], [8.738, 3.109, 13.678], [8.003, 5.745, 23.648], [4.06, 2.309, 19.912], [5.356, 2.146, 16.917], [0.268, 3.994, 21.883], [9.02, 5.404, 15.124], [0.269, 7.494, 21.882], [10.447, 9.244, 23.695], [9.299, 7.493, 23.275], [9.506, 1.116, 18.428], [9.786, 3.528, 19.259], [7.442, 6.135, 16.296], [1.228, 3.928, 17.665], [1.658, 3.125, 15.731], [4.047, 3.991, 23.273], [8.049, 0.494, 21.69], [8.009, 7.796, 15.219], [8.005, 2.245, 23.649], [8.05, 7.492, 21.69], [8.836, 0.965, 16.476], [9.377, 9.313, 19.557], [6.636, 2.244, 22.174], [7.187, 2.358, 19.944], [8.729, 0.235, 14.439], [6.453, 5.327, 20.083], [2.798, 0.494, 21.686], [5.52, 0.494, 21.882], [9.301, 0.492, 23.273], [0.27, 0.494, 21.878], [1.384, 5.745, 22.169], [2.853, 7.499, 19.505], [5.195, 2.242, 23.699], [6.636, 9.243, 22.172], [0.485, 9.206, 18.245], [5.522, 7.492, 21.881], [9.298, 3.993, 23.276], [8.004, 9.246, 23.647], [8.267, 7.603, 19.488], [2.796, 3.994, 21.688], [10.446, 5.744, 23.697], [8.856, 1.358, 13.007], [0.01, 1.32, 12.566], [10.498, 2.122, 16.278], [4.659, 8.104, 13.656], [2.438, 1.682, 14.479], [1.836, 7.793, 17.871], [0.511, 2.313, 18.528], [4.212, 0.124, 12.987], [0.568, 7.408, 14.505], [7.936, 4.208, 19.524], [1.614, 0.517, 18.063], [5.617, 9.205, 17.872], [6.615, 3.085, 14.212], [4.396, 9.134, 16.137], [1.004, 10.146, 11.882], [9.204, 4.914, 13.47], [7.283, 2.174, 16.106], [6.913, 2.052, 12.299], [4.382, 5.189, 16.79], [8.12, 4.911, 17.806], [7.678, 5.657, 12.716], [5.416, 6.824, 16.022]]}, "structure_after_r2SCAN": {"cell_angstrom": [10.5, 10.5, 29.0], "elements": "O O O O O O O O O Si O O Si Si O Si Si Si O O O O O O O Si O O O O O Si O O O O O O O O O O Si Si Si O Si O O O Si O O O Si Si O O Si Si Si O Si O Si Si O O Si O Si Si O Hf O O O O O O O Hf Hf O O O Hf Hf O Hf O O O Hf Hf O Hf O O O Hf O O O O O O Hf O O O O Hf O O Hf O Hf Hf O O O O Hf O Hf O O O O O Hf O Hf Hf O Hf Hf O Hf O Hf O O Ti O O O O O Ti O O Ti O In In O In Ti O O In O O O", "tags": "1001000100101011101011011101100011011110001100100000001011101111101100002221211212211121211222111111121212112122211111221221121112222212212221221111111111111111111111", "positions_angstrom": [[0.802, 0.374, 10.006], [7.977, 2.748, 6.928], [0.426, 9.484, 7.51], [2.42, 8.889, 12.4], [2.584, 2.646, 5.8], [4.185, 0.449, 6.262], [9.515, 9.741, 5.324], [1.648, 5.828, 9.967], [2.039, 4.202, 7.827], [7.746, 1.691, 8.124], [6.768, 9.211, 19.725], [6.371, 1.012, 7.667], [2.253, 0.713, 9.462], [0.568, 9.525, 5.884], [5.149, 1.565, 14.79], [5.298, 5.024, 9.718], [1.481, 5.305, 11.506], [9.56, 9.828, 8.298], [5.614, 0.432, 10.244], [1.297, 8.131, 5.387], [8.412, 6.102, 10.229], [3.162, 9.891, 9.539], [8.597, 4.931, 5.687], [7.513, 8.091, 11.505], [7.513, 2.138, 9.667], [3.939, 1.339, 13.731], [0.085, 3.268, 6.299], [5.818, 6.093, 10.842], [2.263, 3.896, 11.526], [8.351, 9.051, 7.543], [9.152, 0.88, 8.128], [5.559, 10.349, 6.92], [4.215, 2.612, 12.701], [10.464, 5.12, 12.021], [2.138, 6.81, 7.562], [9.806, 9.031, 12.374], [9.404, 9.09, 9.755], [4.757, 3.687, 10.447], [2.206, 6.248, 12.608], [9.245, 4.48, 8.27], [2.243, 1.184, 7.953], [7.773, 6.522, 7.638], [7.305, 6.479, 11.369], [4.026, 8.982, 12.43], [9.147, 3.828, 6.762], [1.614, 5.299, 5.504], [3.552, 3.0, 11.275], [8.038, 7.598, 5.301], [1.598, 0.23, 5.551], [6.657, 4.666, 8.897], [1.607, 3.85, 6.308], [4.051, 5.562, 8.82], [10.165, 6.702, 6.667], [6.602, 9.758, 5.78], [6.861, 1.228, 10.834], [1.216, 6.734, 6.227], [3.571, 3.181, 16.144], [4.42, 0.598, 17.725], [4.735, 9.65, 9.703], [2.69, 1.112, 6.384], [1.716, 6.287, 14.168], [3.773, 5.666, 18.554], [8.699, 9.127, 11.188], [4.768, 8.657, 10.989], [4.301, 7.747, 15.099], [8.066, 5.465, 8.818], [3.018, 1.722, 10.474], [8.069, 0.156, 11.326], [8.619, 6.443, 6.265], [5.19, 9.317, 8.152], [2.451, 5.576, 8.575], [8.099, 9.102, 5.931], [5.432, 3.935, 21.587], [3.962, 7.436, 22.974], [2.667, 2.189, 23.349], [6.118, 4.71, 15.152], [5.109, 9.186, 23.4], [8.995, 5.693, 19.783], [1.321, 4.735, 14.558], [7.962, 3.937, 21.397], [1.306, 5.883, 19.716], [6.549, 5.686, 21.878], [1.298, 2.189, 21.874], [1.378, 2.004, 19.745], [6.989, 7.565, 17.636], [5.5, 3.666, 17.843], [1.299, 9.188, 21.872], [9.512, 8.654, 14.511], [10.36, 2.186, 23.401], [2.982, 0.46, 19.216], [3.998, 8.982, 19.118], [2.668, 9.19, 23.347], [2.666, 5.692, 23.348], [3.962, 0.436, 22.977], [4.547, 4.048, 19.597], [7.004, 0.291, 17.402], [-0.04, 5.355, 18.397], [2.998, 6.686, 15.109], [9.885, 9.604, 16.209], [1.52, 9.173, 19.756], [7.881, 0.381, 19.313], [2.712, 7.438, 21.39], [9.751, 7.198, 17.853], [5.107, 5.685, 23.4], [8.71, 3.108, 13.56], [7.916, 5.688, 23.353], [3.985, 2.227, 19.638], [5.473, 1.939, 16.814], [0.182, 3.938, 21.588], [9.044, 5.367, 15.06], [0.183, 7.438, 21.587], [10.36, 9.187, 23.4], [9.213, 7.437, 22.98], [9.41, 1.051, 18.168], [9.683, 3.462, 18.936], [7.37, 6.151, 16.065], [1.181, 3.835, 17.393], [1.673, 3.02, 15.498], [3.961, 3.935, 22.978], [7.962, 0.437, 21.395], [7.929, 7.75, 14.914], [7.918, 2.189, 23.354], [7.964, 7.436, 21.395], [8.8, 0.974, 16.221], [9.27, 9.268, 19.267], [6.55, 2.188, 21.88], [7.08, 2.306, 19.666], [8.639, 0.199, 14.236], [6.383, 5.295, 19.796], [2.712, 0.438, 21.391], [5.434, 0.438, 21.588], [9.215, 0.436, 22.978], [0.183, 0.437, 21.584], [1.297, 5.689, 21.874], [2.763, 7.4, 19.21], [5.109, 2.186, 23.404], [6.55, 9.187, 21.877], [0.405, 9.142, 17.985], [5.436, 7.436, 21.586], [9.212, 3.937, 22.981], [7.918, 9.19, 23.352], [8.21, 7.544, 19.222], [2.71, 3.938, 21.393], [10.359, 5.688, 23.402], [8.842, 1.386, 12.878], [0.017, 1.379, 12.5], [10.478, 2.038, 16.001], [4.649, 7.951, 13.514], [2.433, 1.492, 14.269], [1.769, 7.75, 17.576], [0.437, 2.243, 18.247], [4.325, 0.026, 12.866], [0.486, 7.313, 14.372], [7.85, 4.173, 19.259], [1.511, 0.464, 17.783], [5.499, 9.14, 17.652], [6.54, 3.087, 14.057], [4.289, 9.112, 15.896], [1.067, 10.232, 11.927], [9.227, 4.886, 13.409], [7.346, 2.278, 15.874], [6.889, 2.033, 12.222], [4.363, 5.039, 16.542], [8.036, 4.938, 17.564], [7.692, 5.652, 12.691], [5.312, 6.805, 15.965]]}, "run_times": ["melt and quench of 2 cells with the learned potential PET-MAD, 64 runs (166 atoms): 2,006 to 6,057 s each on 4 vCPUs (AMD EPYC, Intel Xeon).", "r²SCAN relaxation, 127 runs (166 atoms): 87 to 971 s each on 16 vCPUs (AMD EPYC, Intel Xeon).", "HSE06 single point, 4 runs (166 atoms): 554 to 1,938 s each on 16 vCPUs (AMD EPYC, Intel Xeon)."]}